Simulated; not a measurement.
{"fragment": "I", "formula": "I", "face": "NiSi(010)", "about": "Part of a network of reactions for the thermal atomic layer deposition of NiSi on itself. The slab was cut from the crystal at rev-vdW-DF2's lattice (a = 5.156, b = 3.364, c = 5.600 Å), and is 6.7 Å thick, with its lowest 40% of atoms held and Ni and Si outermost. In rev-vdW-DF2 its surface energy is 16% above that of the lowest face that was tried, (111), at chemical potentials midway between those of the film's equilibria with its two neighbouring solids. In rev-vdW-DF2's tests of this slab with Cl, CO and an adatom, a finer k-mesh than the energies' moved an energy of adsorption by up to 0.01 eV (0.9%), a wider cell (where the site was the same) by 0.05 eV (3.9%), and more held layers by 0.03 eV (2.3%), where the percentages are of those energies' mean size. Large adsorbates in the wide cell also shift the top atoms sideways, by up to 0.5 Å, which those tests don't cover. ", "method": "Plane-wave PAW DFT. rev-vdW-DF2 made the structures and vibrations, from starts that learned potentials proposed, and r²SCAN+rVV10, optB88-vdW and RPBE are single points on those structures. optB88-vdW is close kin to rev-vdW-DF2, so their agreement shows little, and RPBE has no dispersion, so it binds large fragments too weakly. A star marks what is adsorbed. Each fragment is alone in its cell on a clean face, where a film that grows is crowded and rough. Energies are electronic, with no zero-point energy unless they say so. The slab is Ni40Si40, with its lowest 32 atoms held, in a cell of 1.16 nm² by 22.5 Å, with a dipole correction. Its k-mesh is 2×2 shifted for structures and 3×3 shifted for energies, which are extrapolated from a Gaussian smearing of 0.2 eV. Each energy had a search for lower electronic states. rev-vdW-DF2's also tested for a magnet, and the other methods have spin only where it found one. Free molecules and solids were relaxed in rev-vdW-DF2 too, in cells and meshes of their own, and each method has one cutoff for them and the slab. Atoms count as bonded within 1.22 times the sum of their covalent radii plus 0.1 Å, and hollows of different stacking aren't told apart. Wavenumbers are with the slab held still, so by the reduced mass the stretch of a bond to one of its atoms is too low, by up to about half where that atom is much the lighter.", "search": "The learned potential PET-MAD relaxed 32 starts, which were made by docking it at random sites. Another learned potential relaxed 48 more starts. DFT relaxed 4 of the proposed structures.", "known_errors": ["Against 9 binding energies of H, O and small molecules on Ru, Rh and Ir, derived from measurements, the mean absolute error was 0.33 eV (29% of the mean size) in rev-vdW-DF2, 0.49 (43%) in r²SCAN+rVV10, 0.33 (29%) in optB88-vdW and 0.29 (25%) in RPBE. In rev-vdW-DF2, all of them were too strong. RPBE's error is mostly that of NH₃ and two alkanes, which it binds too weakly or not at all. In rev-vdW-DF2, 7 differences between them of over 0.2 eV (0.61 on average) were 25% off, and 100% had the right sign. So rev-vdW-DF2 missed our pass mark (0.2 eV and 25%, with differences under 50% off and 85% right in sign). Trends between faces are barely tested. No measured case had a halogen, a precursor or a large ligand, or was on Mo or a compound.", "A random 75 early fragments were searched again, about three times as hard and from another seed. In rev-vdW-DF2 that found a state over 0.1 eV lower (3% of a mean formation energy) in 6 of them, by at most 0.8 eV. The larger ones among them had had about 50 to 65 starts on PET-MAD, where later ones have 112."], "adsorption_energy_eV": {"reaction": "I(g) → I*", "unpaired_electrons_in_the_gas": 1, "rev-vdW-DF2": -2.7, "r²SCAN+rVV10": -2.81, "optB88-vdW": -2.66, "RPBE": -2.11, "range": "0.70 eV, 27% of their mean size (0.15 eV without RPBE)", "signs": "agree"}, "formation_energy_eV": {"reaction": "HI(g) → I* + 0.5 H2(g)", "rev-vdW-DF2": -1.57, "r²SCAN+rVV10": -1.72, "optB88-vdW": -1.58, "RPBE": -1.07, "range": "0.65 eV, 44% of their mean size (0.15 eV without RPBE)", "signs": "agree"}, "desorption": {"about": "Whole, by detailed balance with an ideal gas, assuming that every collision sticks with no barrier, on 15 sites a nm². It may react sooner. The adsorbate's atoms vibrate harmonically on a rigid slab, with imaginary modes and those under 50 cm⁻¹ raised to that, which understates the entropy of what is loosely bound.", "°C": [200, 300, 400], "rev-vdW-DF2_zero_point_change_on_adsorbing_eV": 0.01, "free_energy_of_adsorption_at_10_Pa_eV": {"rev-vdW-DF2": [-1.72, -1.52, -1.32], "r²SCAN+rVV10": [-1.84, -1.63, -1.43], "optB88-vdW": [-1.68, -1.48, -1.28], "RPBE": [-1.13, -0.93, -0.73]}, "log10_rate_constant_per_s": {"rev-vdW-DF2": [-14.5, -9.6, -6.1], "r²SCAN+rVV10": [-15.7, -10.6, -6.9], "optB88-vdW": [-14.0, -9.2, -5.8], "RPBE": [-8.2, -4.3, -1.7], "range": [7.5, 6.3, 5.2], "range_without_RPBE": [1.7, 1.4, 1.1]}}, "in_rev-vdW-DF2": {"bonded": "I to 1 Ni and 2 Si", "bonds_to_the_slab_Å": {"I1–Si(s)": [2.7, 3.08], "I1–Ni(s)": [2.78]}, "bader_charge_e": -0.31, "work_function_eV": {"clean": 5.01, "with_it": 4.88}, "d_band_centre_of_the_bonded_atoms_when_clean_eV": -1.77, "largest_move_of_a_slab_atom_Å": 0.16, "wavenumbers_cm-1": "35 52 98", "poses_and_their_eV_above_it_on_the_structures_mesh": [["I to 1 Ni and 2 Si", 0.0], ["I to 2 Ni and 1 Si", 0.09]], "structure_Å": "I1 0.00 0.00 2.06; Si(s) 0.53 -2.11 -0.12; Si(s) -1.62 0.55 -0.03; Ni(s) 1.88 -0.30 0.04"}, "run_times": ["a search for a fragment's poses with the learned potential PET-MAD (81 atoms): 101 s on 16 vCPUs (Intel Xeon).", "relaxations with a learned potential, and not DFT (81 atoms): 4 s on one shared H100.", "rev-vdW-DF2 relaxation of a slab, 5 runs (80 to 81 atoms): 40 to 196 s each on 16 vCPUs (AMD EPYC, Intel Xeon).", "rev-vdW-DF2 single point on a slab, with a search for lower electronic states, 4 runs (80 to 81 atoms): 25 to 313 s each on 16 vCPUs (AMD EPYC, Intel Xeon).", "r²SCAN+rVV10 single point on a slab, with a search for lower electronic states, 2 runs (80 to 81 atoms): 145 to 243 s each on 16 vCPUs (AMD EPYC, Intel Xeon).", "optB88-vdW single point on a slab, with a search for lower electronic states, 2 runs (80 to 81 atoms): 34 to 48 s each on 16 vCPUs (AMD EPYC, Intel Xeon).", "RPBE single point on a slab, with a search for lower electronic states, 2 runs (80 to 81 atoms): 28 to 39 s each on 16 vCPUs (AMD EPYC).", "rev-vdW-DF2 force constants of an adsorbate by finite differences in the DFT code (81 atoms): 105 s on 16 vCPUs (Intel Xeon)."]}